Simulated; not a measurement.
{"property": "capture of carriers at a defect's level", "host": "monoclinic HfO₂", "formula": "HfO2", "space_group": "P2_1/c", "defect": "Al on a site of Hf next to In on a site of Hf", "symbol": "Al_Hf–In_Hf", "level": "(0/-1)", "series": ["Capture at the levels of Al_Hf–In_Hf in monoclinic HfO₂", "Capture at the (0/-1) level of Al_Hf in monoclinic HfO₂, alone and with a neighbouring defect", "Capture at the (0/-1) level of In_Hf in monoclinic HfO₂, alone and with a neighbouring defect"], "method": "Every value is calculated by DFT, and not measured, in our plane-wave PAW DFT code. Each is under its method's name: the screened hybrid HSE06; DD-r²SCAN, which is r²SCAN with a share of 1/ε∞ = 0.22 of unscreened exact exchange; the middle-range hybrid HISS; or plain r²SCAN, whose gap is too narrow. The cell has 144 sites, on r²SCAN's lattice, with one mean-value k-point and smooth cutoffs centred on 510 eV (HSE06 and HISS) and 540 eV (DD-r²SCAN and r²SCAN). Each charge's start came from a search of many sites, shapes and spins in r²SCAN and HSE06, on an earlier build. HSE06 relaxed those starts. To find two states that a downhill path joins, one charge's structure is then given the other charge and relaxed. Each method relaxed both states at those spins, and followed each along the line through the minima, with closed shells kept unpolarised. Lower electronic states were searched for at both minima's structures, and not at the other points. The points take a looser SCF tolerance than the default, which moved a test's energy by under 0.2 meV. Where the carrier leaves its orbital on the defect, the difference of the two curves is extended as a straight line. Levels have Kumagai and Oba's correction (Phys. Rev. B 89, 195205), and count from that method's own band edges. The ions beyond the cell are added, as a second vibration that a point charge displaces, to the relaxation energies, Huang–Rhys factors, light, barriers and cross-sections. Cross-sections follow Alkauskas, Yan and Van de Walle (Phys. Rev. B 90, 075202), on each method's anharmonic curves. All take HSE06's electron–phonon coupling with the bands within 26 meV of the edge, uncorrected for the cell's charge, and a point charge's Sommerfeld factor at HSE06's harmonic mean mass. That analysis is by our own code. There is no spin–orbit coupling, dispersion term, vibrational entropy or narrowing of the gap by vibrations.", "lab_check": {"result": "This kind missed most of the marks that were set before it was compared with measurements. Only its levels passed. The figures are HSE06's, mostly for Si, Ge and GaN, and no gate oxide or silicon nitride was checked.", "levels": "Passed in HSE06 and DD-r²SCAN, and missed in the other two. 55 of 57 were found, and missed by 0.13 eV on average (10% of the gap), and by up to 0.67. DD-r²SCAN's missed by 0.13, HISS's by 0.18 and r²SCAN's by 0.28. Differences within a host missed by 0.14 eV, which is 90% of their mean size, though those over 0.2 eV had the right sign in 93% of pairs. The only three in oxides (Ga₂O₃ and ZnO) were all about 0.4 eV too shallow (34 to 71% of their depth). HSE06's gaps of GaN and AlN are 8% too narrow, and the other hybrids' 5 to 16% too wide. Oxides' gaps may be further off.", "relaxation_energies": "Missed. 20 were too large by 0.17 eV on average (53% of the measured mean), as an offset and not a factor, and the other hybrids' were larger still. In GaN about 0.07 eV of that comes from how the measured ones are defined. Changes within a host were good to 28%, and those over 0.1 eV had the right sign in 96% of pairs. Ten phonon energies were 37% too low, largely as they leave out the ions beyond the cell.", "light": "Missed. All 16 energies were too low, by 0.45 eV on average (17%; DD-r²SCAN's missed by 12% and HISS's by 11%) and by up to 1.3 in ZnO, though changes over 0.2 eV within a host all had the right sign. Ten widths in GaN were within 11% on average, but their order was unreliable.", "cross_sections": "Missed badly. 30 of 44 got a value. The 16 that release under three times their relaxation energy were off by a median factor of 10, and by up to 10⁵. The other 14 were off by a median factor of about 6,000, and by up to 10¹⁰ or more, nearly all too low, as were all 7 at attractive centres.", "barriers": "Missed. The cross-sections' own had a value for only 11, which missed by 0.02 eV on average, or as much as their size. Of the 16 classical barriers on the curves, 8 were under 0.1 eV, and the rest were 0.12 to 2.3 eV. So a high barrier or a small cross-section here doesn't show that the real capture is slow."}, "known_error": "A random sample, of 69 levels of 25 defects, was repeated in HSE06 in a cell about twice as large, at one k-point. In gaps over 2 eV the levels moved by 0.3% of the gap on average, the relaxation energies by 1.5% of their mean and the barriers by 5% of theirs. In narrower gaps those were 1.3%, 7% and 27%, the last mostly in a few cases. Cross-sections typically moved under twofold, but at worst by over 10⁵ (in Ge). By the later, fuller set of those repeats, about one in nine distances between the minima, and one in seven Huang–Rhys factors, moved by 10% or more. Searching 26 crossings in all coordinates changed their barriers by about 20% of their mean, and lowered 5 by over 0.1 eV. In a small cell, VASP's HSE06 repeated 172 sums of the two relaxation energies to 0.3% of their mean in the wider gaps, and to 0.5% in the narrower. In one more it ended in another electronic state, and was 55% higher. A barrier that rests on an extended curve is rough. Searching 61 defects again, with three times the random moves, found a lower state at 7 of their 183 stable charges (4%).", "definitions": "Q is the mass-weighted distance along the straight line from the higher charge's minimum (x = 0) to the lower's (x = 1). A charge's relaxation energy is its energy at the other's structure above its own minimum. Its phonon energy is from the cell's curvature along Q about that minimum, and its Huang–Rhys factor counts the phonons in its relaxation. A barrier on the curves is the least classical energy at which the two states meet, with the carrier at its band's edge. Tunnelling or a crossing off the line can make a real activation energy far lower, and a repulsive centre's field adds to it. Marcus's is (released − λ)²/4λ, for the mean relaxation energy λ, where the two are within twofold. A capture is inverted if it releases more than the final charge's relaxation energy. Light's energies are vertical ones, between the level and that band's edge. They're given where they lie in the gap and both charges keep the carrier on the defect, and don't show that it glows. A width is at half height, for a Gaussian. It takes one vibration along the line for all those in the cell, and so is narrower than they would give wherever soft and stiff ones both take part. A cross-section is for direct capture by many phonons alone, into one final structure, and is the coefficient over √(3kT/m), with the density-of-states mass. It leaves out capture through excited or hydrogen-like states, other vibrations, Auger capture and light, so a real one can be far larger. The carrier is taken to be in its band, though many oxides trap holes by themselves. A host's atom between the sites, with an empty site beside it, has sometimes just swung aside by about 1 Å, with its bonds whole. A small v is a vacancy.", "notes_with_values_in_HSE06_unless_they_name_another_method": ["In this host HSE06 traps a hole with no defect, about 0.11 eV from its band's edge. So a defect binds one only by as much as its level is deeper than that.", "Some of these results are doubtful; see the notes after them."], "band_gap_eV": {"HSE06": 5.72, "DD-r²SCAN": 6.58, "HISS": 6.58, "r²SCAN": 4.59}, "level_above_valence_band_eV": {"HSE06": 1.9, "DD-r²SCAN": 2.17, "HISS": 2.51, "r²SCAN": 0.84}, "distance_between_the_minima_u½Å": {"HSE06": 4.08, "DD-r²SCAN": 4.14, "HISS": 4.16, "r²SCAN": 4.52}, "longest_move_of_an_atom_Å": {"HSE06": 0.55, "DD-r²SCAN": 0.56, "HISS": 0.58, "r²SCAN": 0.59}, "part_of_each_relaxation_energy_from_ions_beyond_the_cell_eV": 0.28, "states": [{"charge": 0, "net_spin_μB": 0, "structure_in_HSE06": "One O lies between the sites, with 1 O at 1.45 Å, 1 Al at 1.89 Å and 2 Hf at 2.19 to 2.84 Å. One Al lies 0.47 Å from a 7-fold site of Hf, with 5 O at 1.79 to 1.99 Å. One In lies on a 7-fold site of Hf, with 6 O at 2.08 to 2.27 Å. A 3-fold site of O is empty, 1.16 Å from the O, 2.42 Å from the Al and 2.16 Å from the In.", "relaxation_energy_eV": {"HSE06": 2.57, "DD-r²SCAN": 2.71, "HISS": 3.31, "r²SCAN": 1.47}, "phonon_energy_meV": {"HSE06": 62, "DD-r²SCAN": 62, "HISS": 68, "r²SCAN": 53}, "Huang_Rhys_factor": {"HSE06": 40.0, "DD-r²SCAN": 43.0, "HISS": 48.0, "r²SCAN": 26.0}}, {"charge": -1, "net_spin_μB": 1, "structure_in_HSE06": "One Al lies 0.35 Å from a 7-fold site of Hf, with 6 O at 1.84 to 2.18 Å. One In lies on a 7-fold site of Hf, with 7 O at 2.08 to 2.66 Å. Those two atoms are 4.05 Å apart.", "relaxation_energy_eV": {"HSE06": 3.79, "DD-r²SCAN": 4.03, "HISS": 4.16, "r²SCAN": 3.6}, "phonon_energy_meV": {"HSE06": 33, "DD-r²SCAN": 32, "HISS": 32, "r²SCAN": 27}, "Huang_Rhys_factor": {"HSE06": 110.0, "DD-r²SCAN": 120.0, "HISS": 120.0, "r²SCAN": 130.0}}], "electron_capture": {"reaction": "Al_Hf–In_Hf(0) + e⁻ → Al_Hf–In_Hf(-1)", "centre": "neutral", "energy_released_eV": {"HSE06": 3.82, "DD-r²SCAN": 4.41, "HISS": 4.07, "r²SCAN": 3.74}, "barrier_rests_on_an_extended_curve_in": "HSE06, DD-r²SCAN, HISS and r²SCAN", "barrier_on_the_curves_eV": {"HSE06": 0.0, "DD-r²SCAN": 0.0, "HISS": 0.02, "r²SCAN": 0.0}, "Marcus's_barrier_eV": {"HSE06": 0.03, "DD-r²SCAN": 0.08, "HISS": 0.01}, "emitted_light_eV": {"DD-r²SCAN": 0.38, "r²SCAN": 0.14}, "no_cross_section": "No usable electron–phonon coupling was obtained."}, "hole_capture": {"reaction": "Al_Hf–In_Hf(-1) + h⁺ → Al_Hf–In_Hf(0)", "centre": "attractive", "energy_released_eV": {"HSE06": 1.9, "DD-r²SCAN": 2.17, "HISS": 2.51, "r²SCAN": 0.84}, "barrier_on_the_curves_eV": {"DD-r²SCAN": 0.07}, "Marcus's_barrier_eV": {"HSE06": 0.13, "DD-r²SCAN": 0.11, "HISS": 0.1}, "absorbed_light_that_frees_the_carrier_eV": {"HSE06": 5.69, "DD-r²SCAN": 6.2, "r²SCAN": 4.44}, "doubts_on_the_cross_section": "The coupling along the line is very weak, as it is where symmetry forbids it, so other vibrations, or a band just past the edge, may carry the capture. The coupling was taken at a minimum beyond the stretch over which the curves follow one orbital, so it may be another orbital's. An attractive centre often captures much faster through its hydrogen-like states.", "direct_multiphonon_cross_section_at_300_K_cm²": {"HSE06": 9.2e-18, "DD-r²SCAN": 5.1e-17, "HISS": 1.5e-17, "r²SCAN": 4.7e-20}, "its_range_among_the_hybrids_in_decades": 0.7, "in_HSE06": {"coupling_eV_per_u½Å": 0.0009, "coupling_taken_at": "Al_Hf–In_Hf(0)", "Sommerfeld_factor_at_300_K": 15.0, "coefficient_at_300_K_cm³_per_s": 6.1e-11, "cross_section_cm²": {"150 K": 3.9e-18, "450 K": 1.5e-17}, "its_activation_energy_near_300_K_eV": 0.03}}, "agreement_between_methods": {"the_level_lies": {"in the gap's lower half": "HSE06, DD-r²SCAN, HISS and r²SCAN"}, "the_lower_barrier_on_the_curves_is": {"the electron's": "HSE06, DD-r²SCAN, HISS and r²SCAN"}, "the_electron's_capture_is": {"inverted": "HSE06, DD-r²SCAN and r²SCAN", "not inverted": "HISS"}, "the_hole's_capture_is": {"not inverted": "HSE06, DD-r²SCAN, HISS and r²SCAN"}, "range_of_λ_among_the_hybrids_as_percent_of_its_mean": 16}, "atoms_in_HSE06": {"orbital_that_takes_the_carrier": "By Löwdin's projections at x = 0.4 and one k-point, which can make like atoms differ, it has 46% on O1 (mostly p) and 40% on O2 (mostly p), and 1% on the half of the atoms that is furthest from the defect.", "bonds_and_near_distances_that_change_most_Å_from_0_to_-1": ["O1–O2 1.455 → 2.153", "O1–Hf2 2.837 → 3.129", "O13–Al1 2.453 → 2.177", "Hf3–O2 2.244 → 2.110", "Hf2–O2 2.246 → 2.140", "O12–In1 2.272 → 2.365"], "columns": "atom | place at x = 0, in Å from the defect's middle | move to x = 1, in Å | moments at x = 0 and 1, in μB | Bader charges likewise", "nearest_atoms": ["O1 | -0.97 -0.12 -0.46 | 0.51 0.12 0.14 | 0.00 0.57 | -0.80 -1.09", "Al1 | -1.04 -1.61 0.69 | 0.00 0.16 0.00 | 0.00 0.01 | 2.59 2.59", "In1 | 1.92 1.42 0.03 | -0.12 -0.06 -0.02 | 0.00 0.01 | 2.01 2.02", "O2 | -2.21 -0.06 -1.23 | -0.14 0.06 -0.13 | 0.00 0.34 | -0.78 -1.16", "O3 | 0.61 -2.29 0.71 | -0.02 -0.02 0.05 | 0.00 0.01 | -1.48 -1.46", "O4 | -2.13 -2.74 1.66 | 0.02 0.00 0.00 | 0.00 0.00 | -1.51 -1.49", "O5 | -0.39 -0.58 2.17 | 0.02 -0.02 0.13 | 0.00 0.01 | -1.46 -1.44", "O6 | -1.76 -2.60 -0.88 | 0.01 0.05 0.00 | 0.00 0.00 | -1.48 -1.47", "O7 | 0.60 2.84 0.78 | 0.00 0.03 0.00 | 0.00 0.00 | -1.34 -1.33", "O8 | 2.46 -0.08 1.43 | 0.00 -0.01 0.00 | 0.00 0.01 | -1.37 -1.37", "O9 | 1.04 2.00 -1.84 | -0.02 0.01 -0.02 | 0.00 0.00 | -1.34 -1.34", "O10 | 3.45 2.56 -1.01 | -0.03 -0.03 0.01 | 0.00 0.00 | -1.40 -1.40", "Hf1 | -0.64 1.04 -2.29 | -0.03 -0.09 0.07 | 0.00 0.00 | 2.75 2.76", "O11 | 2.91 -0.19 -1.20 | 0.00 -0.01 -0.01 | 0.00 0.00 | -1.39 -1.39", "O12 | 3.01 2.49 1.71 | -0.01 0.00 0.00 | 0.00 0.00 | -1.40 -1.40", "O13 | -2.78 -0.07 1.48 | 0.14 -0.09 -0.09 | 0.00 0.00 | -1.41 -1.46", "Hf2 | -3.30 1.40 0.09 | 0.04 -0.05 -0.05 | 0.00 0.00 | 2.77 2.78", "Hf3 | -2.87 -1.70 -2.60 | 0.01 0.06 0.03 | 0.00 0.01 | 2.76 2.76"]}, "curves_in_HSE06": {"columns": "x | Q in u½Å | the cell's energy in eV above its own minimum, of Al_Hf–In_Hf(0) | of Al_Hf–In_Hf(-1). Brackets mark a point that the curve leaves out, as one charge's electrons are changing their state there or before it, and a dash one that wasn't obtained.", "points": ["-0.45 | -1.84 | 2.662 | –", "-0.36 | -1.46 | 1.450 | –", "-0.25 | -1.03 | 0.635 | (4.460)", "-0.17 | -0.67 | 0.241 | (4.031)", "0.00 | 0.00 | 0.000 | (3.508)", "0.20 | 0.82 | 0.230 | 2.244", "0.40 | 1.63 | 0.739 | 1.113", "0.60 | 2.45 | 1.333 | 0.434", "0.80 | 3.27 | 1.876 | 0.096", "1.00 | 4.08 | 2.288 | 0.000", "1.23 | 5.04 | (2.555) | 0.105", "1.58 | 6.44 | (2.738) | 0.463", "2.13 | 8.69 | – | 1.962", "2.24 | 9.16 | – | 2.638"]}, "host_crystal": {"primitive_cell_Å": ["5.1136 0.0000 -0.0068", "0.0000 5.1816 0.0000", "-0.8647 0.0000 5.2237"], "supercell_matrix": [[-1, 2, -1], [1, 2, 1], [2, -1, -1]], "nearest_image_Å": 12.4, "means_over_directions_in_r²SCAN": {"optical_permittivity": 4.55, "static_permittivity": 17.6, "mean_longitudinal_optical_phonon_meV": 83}, "masses_of_one_band_and_valley_in_HSE06": {"electron": {"density_of_states": 1.6, "harmonic_mean": 1.3}, "hole": {"density_of_states": 3.1, "harmonic_mean": 2.7}}}, "notes_on_the_results": {"notes_with_values_in_HSE06_unless_they_name_another_method": ["At the other charge's structure Al_Hf–In_Hf(0) has a lower electronic state than the one whose values are given: by 0.54 eV in HSE06 (net spin 2 μB), 0.71 eV in DD-r²SCAN (net spin 2 μB), 0.88 eV in HISS (net spin 2 μB) and 0.42 eV in r²SCAN (net spin 2 μB).", "Al_Hf–In_Hf(-1) is never the lowest charge (a negative U), by at least 0.31 eV: 0 and -2 are equal at 1.59 eV from the valence band's edge.", "In HSE06, DD-r²SCAN, HISS and r²SCAN the carrier changes its orbital on the defect between the minima. The curves keep to one orbital, so barriers beyond that change are less sure."]}, "run_times": ["HSE06 relaxation and search for lower electronic states in our DFT code, 3 runs (144 atoms): 38 to 44 s each on one H100.", "HSE06 in our DFT code: both charges' relaxations, the points of both curves, and the searches for lower electronic states (144 atoms): 309 s on one H100.", "HSE06 relaxation of the perfect supercell, and band edges in the primitive cell, in our DFT code (144 atoms): 19 s on one H200.", "HSE06 electron–phonon couplings with the band edges in our DFT code (144 atoms): 83 s on one H100.", "DD-r²SCAN in our DFT code: both charges' relaxations, the points of both curves, and the searches for lower electronic states (144 atoms): 427 s on one H100.", "DD-r²SCAN relaxation of the perfect supercell, and band edges in the primitive cell, in our DFT code (144 atoms): 17 s on one H200.", "HISS in our DFT code: both charges' relaxations, the points of both curves, and the searches for lower electronic states (144 atoms): 409 s on one H100.", "HISS relaxation of the perfect supercell, and band edges in the primitive cell, in our DFT code (144 atoms): 49 s on one H200.", "r²SCAN in our DFT code: both charges' relaxations, the points of both curves, and the searches for lower electronic states (144 atoms): 1,382 s on 32 vCPUs (AMD EPYC 9755).", "r²SCAN relaxation of the perfect supercell, and band edges in the primitive cell, in our DFT code (144 atoms): 20 s on 32 vCPUs (AMD EPYC)."]}